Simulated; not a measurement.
{"formula": "Sr4SnSi3", "space_group": "Pmm2", "property": "optical response and colour of a metal", "method": {"name": "r²SCAN", "program": "dft", "known_error": "In our tests on 21 metals, its reflectance near 633 nm missed the measured one by 4 percentage points in the median, but by 19 to 28 in copper, TiN and AuAl₂, and in an earlier test by 38 in VN."}, "notes": ["The spectrum is that of independent particles, without local fields or spin–orbit coupling. The free electrons' damping isn't calculated, but taken as 0.1 eV. The transitions between bands are smeared by 0.1 eV, and their lifetimes, which would smooth peaks and dips, are left out.", "A reflectance is a flat surface's at normal incidence, and the colour is that of its mirror reflection in daylight. They and ε are means over polarisations. The film is free-standing and has that mean ε, and the sunlight is AM1.5G. The sphere is far smaller than the wavelength, and a value for a range is a mean over photon energy.", "The lowest plasmon is taken as the first energy at which ε₁ rises through zero with an ε₂ under 2, or under 5 if that zero is sharp. The strongest peak of energy loss can lie far higher. Over 8 eV ε₁ often grazes zero, so the plasmon can be many eV wide, and another zero could have counted. Its energy hasn't been tested against measurement."], "structure": {"cell": {"a": 4.186, "b": 4.894, "c": 11.532}, "sites": [["Sr", "1a", 0, 0, 0], ["Sr", "1b", 0, 0.5, 0.4841], ["Sr", "1c", 0.5, 0, 0.2649], ["Sr", "1d", 0.5, 0.5, 0.7728], ["Sn", "1a", 0, 0, 0.6982], ["Si", "1b", 0, 0.5, 0.1927], ["Si", "1c", 0.5, 0, 0.5506], ["Si", "1d", 0.5, 0.5, 0.0683]], "relaxed_in": "r²SCAN", "starting_structure": "a calculated one, made by putting other elements into a structure from the Materials Project or the Crystallography Open Database and relaxing it with the learned potential PET-OMat"}, "values": {"unscreened_plasma_energy_of_free_electrons_eV": 2.25, "least_unscreened_plasma_energy_over_polarisations_eV": 1.08, "polarisation_of_plasmon_and_onset": "along a", "lowest_plasmon_eV": 11.86, "interband_onset_eV": null, "reflectance_percent": {"450 nm": 40, "550 nm": 43, "633 nm": 36, "650 nm": 35}, "permittivity_at_633_nm": {"ε1": 14, "ε2": 8.0}, "interband_ε2": {"0.5 eV": 12, "0.75 eV": 11, "1 eV": 9.1, "1.25 eV": 5.3, "1.5 eV": 5.5, "2 eV": 8.9, "3 eV": 13, "5 eV": 5.9}, "colour_CIELAB": {"L*": 70, "a*": -5, "b*": 1, "C*": 5}, "sunlight_absorbed_by_an_opaque_piece_percent": 63, "daylight_through_a_10_nm_film_percent": 30, "width_of_hyperbolic_range_eV": 0.0, "absorption_of_a_small_sphere_in_water_um2_per_um3": {"400 to 700 nm": 10, "700 to 1350 nm": 6.6}, "mean_interband_ε2_from_800_to_2500_nm": 8.2}, "ground_state": {"method": "r²SCAN", "program": "dft", "energy_above_hull_meV_per_atom": 32, "magnetic_order": "none"}, "notes_on_the_results": {"notes": ["The free electrons' plasma energy is 2.25 eV (3.0 along a, 2.3 along b and 1.1 along c). The plasmon is given for light polarised along a, where the crystal conducts best. That polarisation's ε₁ first rises through zero at 0.72 eV, but with an ε₂ of 14 that is too damped to count as a plasmon. The lowest zero that is sharp, or has little loss, is the plasmon at 11.86 eV.", "Up to 8 eV, the mean ε₂ of the transitions between bands has local peaks of 16 at 2.3 eV and 14 at 3.2 eV. For light polarised along a, the ε₂ of the transitions between bands is already over 1 at 0.3 eV, the lowest energy that is looked at, so no onset is given. A clear window, in which it stays under 1 just above the plasmon, is looked for only where the plasmon lies under 5 eV.", "At 633 nm, by axis, ε is 19 + 14i along a, 8.4 + 3.6i along b and 14 + 6.8i along c. Depending on the polarisation, it reflects 45% along a, 26% along b and 37% along c, a contrast of 19 points.", "Between 0.5 and 5 eV, a small sphere of it in water absorbs with its most prominent peak at 1.12 eV, where its cross-section for each volume is 8.3 μm² per μm³ and ε is −0.72 + 8.8i for the polarisation that absorbs most. By 5 eV that cross-section has risen further, to 86. The sphere's plasmon needs ε₁ near −3.5 and a small ε₂.", "From 3.02 eV to 4.49 eV, ε₁ is negative for one polarisation and positive for another, and that is the widest of several such stretches. But to count as hyperbolic it has to be larger in size than ε₂ in both, and no such range is 0.05 eV wide. Within that stretch it comes nearest at 3.44 eV, where ε is −4.2 + 11i along a, 5.0 + 12i along b and −0.72 + 16i along c."]}, "run_times": {"this_property": ["r²SCAN single point with independent-particle optics (8 atoms, 252 k-points, 126-point k-mesh for the optics, 120 bands, k·p interpolation between the k-points): 95 s on 4 vCPUs (AMD EPYC)."]}}